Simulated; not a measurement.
{"formula": "C18H11BF5NO", "space_group": "P-1", "property": "orbital make-up of the electronic states", "method": {"name": "r²SCAN+rVV10, with Löwdin's projections of the states", "program": "our DFT code", "known_error": "In our tests on 61 crystals, our DFT code and VASP agreed within 0.05 eV on a centre and 1 point on a share nine times in ten, but another choice of orbitals often changes a share by 10 to 60% of itself, and typically moves a centre by 0.1 eV, or by 0.3 for an early metal's d and 0.7 for a metal's p."}, "notes": ["Our DFT code projects the states on free atoms' orbitals, made orthogonal by Löwdin's method, and our own script averages over energy, so counts and shares are approximate.", "A shell's centre is the mean energy of the middle 80% of its filled states, over all its element's atoms, and its marks are the means around their 10% and 90% points. Its count includes its share of the bonds, so a formally empty shell has one too.", "Energies are from the valence-band top, and states are counted down to −12 eV. A shell may have gaps between its marks, so its centre is a mean and needn't be a level. Weight in a distant band can pull a mark far out, and the centre too.", "The shares of the highest filled and the lowest empty state are means over any states that are degenerate with them. Those within 0.3 eV can differ, since a flatter band nearby can outweigh that state.", "The rest of the states lies in shells that aren't named, such as most elements' outer s, or in no orbital, as between the atoms.", "The remaining notes are on the crystal's structure and ground state.", "In a crystal of molecules, the gap in r²SCAN+rVV10 was typically 35 to 45% narrower than by G₀W₀ in our tests."], "values": {"filled_shells": {"C 2p": {"electrons_per_atom": 2.7, "centre_eV": -5.21, "lower_mark_eV": -10.0, "upper_mark_eV": -1.3}, "H 1s": {"electrons_per_atom": 0.7, "centre_eV": -6.05, "lower_mark_eV": -10.1, "upper_mark_eV": -3.4}, "B 2p": {"electrons_per_atom": 1.0, "centre_eV": -7.34, "lower_mark_eV": -10.3, "upper_mark_eV": -4.5}, "O 2p": {"electrons_per_atom": 4.6, "centre_eV": -4.99, "lower_mark_eV": -10.1, "upper_mark_eV": -1.8}, "N 2p": {"electrons_per_atom": 3.6, "centre_eV": -6.14, "lower_mark_eV": -10.9, "upper_mark_eV": -1.8}, "F 2p": {"electrons_per_atom": 5.3, "centre_eV": -5.71, "lower_mark_eV": -9.5, "upper_mark_eV": -3.6}}, "shares_within_0.3_eV_of_the_valence_band_top_percent": {"C 2p": 81, "O 2p": 9, "N 2p": 7, "F 2p": 2, "the rest": 1}, "shares_within_0.3_eV_of_the_conduction_band_bottom_percent": {"C 2p": 79, "N 2p": 12, "O 2p": 6, "F 2p": 1, "the rest": 3}, "shares_of_the_highest_filled_state_percent": {"C 2p": 83, "O 2p": 9, "N 2p": 5, "F 2p": 2, "B 2p": 1, "the rest": 1}, "shares_of_the_lowest_empty_state_percent": {"C 2p": 77, "N 2p": 13, "O 2p": 6, "F 2p": 1, "the rest": 3}}, "structure": {"cell": {"a": 7.462, "b": 8.124, "c": 12.635, "alpha": 78.31, "beta": 80.18, "gamma": 76.73}, "sites": [["C", "2i", 0.1313, 0.4799, 0.1171], ["C", "2i", 0.15, 0.5428, 0.2073], ["C", "2i", 0.1693, 0.3033, 0.1151], ["C", "2i", 0.202, 0.8442, 0.6872], ["C", "2i", 0.206, 0.4286, 0.3006], ["C", "2i", 0.2141, 0.9086, 0.7787], ["C", "2i", 0.2258, 0.1895, 0.2052], ["C", "2i", 0.2444, 0.2494, 0.299], ["C", "2i", 0.2581, 0.6047, 0.5833], ["C", "2i", 0.2691, 0.6701, 0.6816], ["C", "2i", 0.28, 0.3754, 0.4817], ["C", "2i", 0.293, 0.799, 0.8659], ["C", "2i", 0.3021, 0.1342, 0.3926], ["C", "2i", 0.2961, 0.4344, 0.5768], ["C", "2i", 0.3026, 0.8674, 0.9657], ["C", "2i", 0.3197, 0.1963, 0.4814], ["C", "2i", 0.3475, 0.5614, 0.7702], ["C", "2i", 0.3591, 0.6255, 0.8617], ["H", "2i", 0.0874, 0.5701, 0.0461], ["H", "2i", 0.1222, 0.6794, 0.2058], ["H", "2i", 0.1382, 0.9288, 0.62], ["H", "2i", 0.1557, 0.2568, 0.0429], ["H", "2i", 0.1606, 0.0436, 0.7819], ["H", "2i", 0.2562, 0.0519, 0.2066], ["H", "2i", 0.3296, -0.0027, 0.392], ["H", "2i", 0.3368, 0.3385, 0.6455], ["H", "2i", 0.3611, 0.1122, 0.555], ["H", "2i", 0.4052, 0.4272, 0.7674], ["H", "2i", 0.4225, 0.5405, 0.9288], ["B", "2i", 0.1956, 0.6874, 0.3919], ["O", "2i", 0.2067, 0.7226, 0.4997], ["N", "2i", 0.2253, 0.488, 0.3927], ["F", "2i", 0.0228, 0.7716, 0.3626], ["F", "2i", 0.1401, 0.8782, 0.0339], ["F", "2i", 0.3341, 0.7518, 0.3168], ["F", "2i", 0.3382, 0.0268, 0.9412], ["F", "2i", 0.4332, 0.7681, 0.0252]], "relaxed_in": "r²SCAN+rVV10", "starting_structure": "a measured one from the Crystallography Open Database"}, "ground_state": {"method": "r²SCAN+rVV10", "program": "our DFT code", "energy_above_hull_meV_per_atom": 236, "magnetic_order": "none"}, "notes_on_the_results": {"notes": ["What a shell has below the lowest energy that is counted, as in the 2s bands of N, O and F, is left out, so its count can be short. That limit may run through a band here, so the marks and centres of H 1s, B 2p, O 2p and N 2p may depend on it.", "The remaining notes are on the crystal's structure and ground state.", "Its volume ends 5% smaller than in the measured structure from which it began. The calculation leaves out thermal and zero-point expansion."]}, "run_times": {"this_property": ["Our DFT code, r²SCAN+rVV10 single point with density of states (74 atoms, 48 k-points, 280-point k-mesh for the density of states): 3.6 min on 16 vCPUs (AMD EPYC)."]}}